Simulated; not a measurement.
{"formula": "TaSBr", "space_group": "F-43m", "property": "effective masses", "method": {"name": "r²SCAN without spin–orbit coupling or phonons, as the bare bands' conductivity masses, averaged over each edge's carriers at 300 K", "program": "The DFT code and BoltzTraP2 26.3.1", "known_error": "We have no test on magnets or on bands as narrow as its holes', whose masses depend strongly on the functional, and whose real carriers often hop as small polarons."}, "notes": ["The distance to the next band is the least at one k-point, among the states within 0.1 eV of the edge.", "The masses are averaged over magnetic domains.", "A density-of-states mass is that of one band with both spins which would hold as many carriers.", "Spin–orbit coupling on its heavy atoms can change the masses markedly.", "The moments are held in their order, which a real crystal may have lost at 300 K. Another order, even of nearly the same energy, can halve or double a heavy mass.", "The remaining notes are on the crystal's structure and ground state.", "The magnetic orders were compared without spin–orbit coupling, which is strong on Ta, and can change which is lowest.", "r²SCAN can choose the wrong magnetic order, or give one to a crystal that really has none."], "caution": "Some of these results are doubtful; see the notes after them.", "values": {"electron_mass_mₑ": 2.6, "electron_density_of_states_mass_mₑ": 2.8, "effective_density_of_conduction_states_at_300_K_per_cm3": 1.2e+20, "conduction_bottom_at": "X", "distance_to_the_next_conduction_band_of_its_spin_eV": 0.28, "distance_to_the_conduction_bottom_of_the_other_spin_eV": 0.25, "hole_mass_mₑ": 7.3, "hole_density_of_states_mass_mₑ": 6.2, "effective_density_of_valence_states_at_300_K_per_cm3": 3.9e+20, "valence_top_at": "X", "distance_to_the_next_valence_band_of_its_spin_eV": 0.12, "distance_to_the_valence_top_of_the_other_spin_eV": 0.52}, "structure": {"cell": {"a": 10.283}, "sites": [["Ta", "16e", 0.0998, 0.0998, 0.0998], ["S", "16e", 0.8701, 0.8701, 0.8701], ["Br", "16e", 0.371, 0.371, 0.371]], "relaxed_in": "r²SCAN", "starting_structure": "a calculated one, made by putting other elements into a structure from the Materials Project or the Crystallography Open Database and relaxing it with the learned potential PET-OMat"}, "ground_state": {"method": "r²SCAN", "program": "dft", "energy_above_hull_meV_per_atom": 32, "magnetic_order": "ferromagnetic", "kind_of_order_is_decided_in_this_method": false}, "notes_on_the_results": {"notes": ["The gap of these bands, 0.31 eV, is well under HSE06's, 0.81, so their edges may be other states than the real ones, or have other shapes.", "The remaining notes are on the crystal's structure and ground state.", "The magnetic order is undecided, since the lowest states are too close to rank with confidence.", "A distortion to a lower symmetry strains the crystal by up to 1.9% and shifts atoms by up to 0.09 Å, which is averaged out in the structure that is given.", "Without a U, the gap in r²SCAN of a compound with moments on an open d shell can be several times too narrow."]}, "run_times": {"this_property": ["r²SCAN single point with band energies, 5 runs (12 atoms, 5×5×5 k-mesh, spin-polarised): from 14 s (bands at 32 k-points) to 65 s (bands at 320 k-points) on 16 vCPUs (Intel Xeon), summing to 2.8 min.", "BoltzTraP2, band interpolation and Boltzmann transport (12 atoms, 6 bands, 211 irreducible k-points): 7 s on 4 vCPUs (AMD EPYC).", "Together these used 46 vCPU-minutes."]}}